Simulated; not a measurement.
{"formula": "CsNaLaF5", "space_group": "C2/c", "property": "Bader charges", "method": {"name": "r²SCAN, with Bader's analysis of the density", "program": "our DFT code", "known_error": "In our tests on over 100 crystals, our DFT code's and VASP's mean charges of an element differed by 0.01 e in the median, and by about 0.3 e at most, in perchlorates, where our DFT code's match a calculation with all the electrons."}, "notes": ["A Bader charge is not an oxidation state: in a salt it's usually smaller, and in an alloy it also counts how the atoms share the space.", "Our own script averages the atoms' charges, and gives any maximum of the density on a bond between two like atoms of a non-metal or metalloid to those atoms.", "The remaining notes are on the crystal's structure and ground state.", "The gap of a halide in r²SCAN is typically 25 to 35% too narrow, by our tests."], "structure": {"cell": {"a": 8.067, "b": 11.132, "c": 8.938, "beta": 112.83}, "sites": [["Cs", "4e", 0, 0.3354, 0.25], ["Na", "4e", 0, 0.6855, 0.25], ["La", "4a", 0, 0, 0], ["F", "4e", 0, 0.0677, 0.25], ["F", "8f", 0.091, 0.1919, 0.6012], ["F", "8f", 0.2021, 0.4416, 0.9073]], "relaxed_in": "r²SCAN", "starting_structure": "a calculated one from the Alexandria database"}, "values": {"mean_charges_e": {"Cs": 0.92, "Na": 0.91, "La": 2.34, "F": -0.83}, "mean_basin_volumes_Å3": {"Cs": 38.1, "Na": 9.4, "La": 19.4, "F": 20.0}}, "ground_state": {"method": "r²SCAN", "program": "our DFT code", "energy_above_hull_meV_per_atom": 109, "magnetic_order": "none"}, "notes_on_the_results": {"notes": ["The basins leave out 10% of the cell, where the density is under 0.001 electrons per bohr³."]}, "run_times": {"this_property": ["Our DFT code, r²SCAN single point with Bader charges (16 atoms, 96 k-points): 10 s on 16 vCPUs (Intel Xeon)."]}}